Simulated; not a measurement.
{"material": "amorphous Zr₄₄Ta₂₈Mg₁₅Y₁₃ oxide", "family": "amorphous high-κ oxides", "design": {"base": "Zr", "second": "Y", "second_percent": 13, "third": "Mg", "third_percent": 15, "fourth": "Ta", "fourth_percent": 28, "nitrogen": 0}, "nominal_atomic_percent": {"Mg": 5.13, "O": 65.81, "Ta": 9.57, "Y": 4.44, "Zr": 15.04}, "method": "One cell of this glass, which learned potentials quenched from the melt and DFT then relaxed. One cell's values scatter about the glass's. Springs kept the hot anions from pairing. So fast a quench leaves more disorder than a real glass has, and the composition may really crystallise or unmix. VASP then calculated the cells in r²SCAN+rVV10 at one k-point, without spin. A cell counts as relaxed if no force is over 0.15 eV/Å. A learned potential proposes how the ions follow a strain or a field, and directions in which it slides are pinned. That can leave one cell's modulus a fifth too high. The moduli are Voigt's averages, an upper bound. Neighbours are counted within 1.32 times the cation's usual distance to its three nearest anions, and their means are over the cations. The mean bond length averages each kind of bond's median. The formation energy is from the elements' crystals and molecules, whose runs had their own cutoff and k-meshes, with no correction. The electrons' responses are plain r²SCAN's. The spectrum is of independent electrons on a finer mesh, with the empty bands raised by HSE06's shift. Tauc's line is fitted where α is 30,000 to 200,000 per cm, and no gap is given where it ends well below the cells' lowest transitions. The index is at 633 nm, from ε∞ in a finite field, with that spectrum's dispersion.", "check_against_measurements": {"summary": "Against measurements on dense films and bulk glasses of oxides and oxynitrides, this method's mean error, and its root-mean-square error in a change, were: density 1% low and 5% (45 cases); Young's modulus 18% low and 21% (29 cases); index 1% high and 3% (34 cases); dielectric constant κ 3% low and 37% (76 cases); Tauc gap 13% low and 23% (31 cases, and 1 with no value). Over amorphous materials of all sorts, they were 1% high and 2% for 50 bond lengths, and 1% high and 13% for 53 coordination numbers. No formation energy or thermal conductivity was compared.", "properties": {"density": {"bar": "met", "least_change_taken_as_resolved": "12%"}, "Young's modulus": {"bar": "missed, with an error in a change of 21% (23% among films), against a bar of 11% and 64% for predicting no change", "least_change_taken_as_resolved": "26%"}, "refractive index": {"bar": "missed, with an error in a change of 4.1% among films, against a bar of 3.5% and 19% for predicting no change", "least_change_taken_as_resolved": "7%"}, "dielectric constant κ": {"bar": "missed, with an error in a change of 37% (45% among films), against a bar of 15% and 90% for predicting no change", "least_change_taken_as_resolved": "57%"}, "Tauc gap": {"bar": "missed, with an error in a change of 23%, against a bar of 9% and 39% for predicting no change", "least_change_taken_as_resolved": "26%"}, "mean bond length": {"bar": "missed, with an error in a change of 2.7% among films, against a bar of 2% and 22% for predicting no change", "least_change_taken_as_resolved": "4%"}, "mean coordination number": {"bar": "missed, with an error in a change of 13% (15% among films), against a bar of 10% and 69% for predicting no change", "least_change_taken_as_resolved": "17%"}}}, "known_limit": "In the comparison with measurements, five of nine films with much La or Zr had a calculated κ of 1.6 to 1.8 times the measured one, though two of LaLuO₃ had a third too little. So a rise in κ that comes from adding either may not be real.", "atoms_in_the_cell": {"Mg": 5, "O": 65, "Ta": 9, "Y": 5, "Zr": 15}, "density_g_per_cm3": 5.727, "youngs_modulus_gpa": 111.696, "mean_coordination": 5.882, "mean_bond_length_angstrom": 2.098, "formation_energy_ev_per_atom": -3.422, "bulk_modulus_gpa": 95.801, "shear_modulus_gpa": 42.773, "failures": [], "structure_from_the_learned_potential": {"cubic_cell_side_angstrom": 11.019, "positions_angstrom": {"Mg": [[11.009, 1.96, 3.096], [10.078, 10.272, 3.158], [2.265, 2.511, 0.431], [0.104, 4.707, 4.268], [4.655, 4.012, 1.843]], "O": [[1.728, 8.905, 9.913], [1.914, 1.201, 6.307], [10.617, 8.518, 6.898], [7.263, 9.453, 8.619], [4.102, 2.588, 5.976], [9.325, 2.635, 5.996], [5.526, 10.391, 6.145], [2.172, 5.04, 7.136], [9.758, 6.287, 3.577], [10.833, 8.767, 4.191], [9.158, 0.904, 3.781], [9.604, 3.622, 3.347], [9.855, 8.613, 9.468], [10.52, 10.508, 1.254], [4.769, 4.307, 7.8], [3.122, 4.343, 0.382], [3.852, 0.713, 4.159], [10.347, 2.021, 9.448], [10.306, 7.772, 0.819], [7.239, 3.881, 7.075], [7.307, 4.284, 4.274], [1.584, 5.722, 3.547], [6.457, 0.98, 0.19], [0.506, 6.222, 9.097], [2.601, 8.275, 3.098], [2.428, 2.881, 9.181], [8.007, 4.559, 1.192], [8.842, 10.882, 10.287], [1.629, 6.834, 0.593], [3.424, 2.371, 2.162], [1.111, 3.039, 4.215], [5.6, 3.753, 10.87], [3.05, 7.163, 6.086], [10.673, 5.749, 5.999], [4.871, 7.703, 7.823], [4.349, 4.138, 3.946], [0.159, 3.222, 7.507], [6.803, 6.33, 9.168], [4.42, 6.084, 1.891], [0.511, 2.155, 1.237], [1.221, 0.59, 10.253], [3.221, 10.558, 1.362], [6.199, 2.581, 2.103], [5.238, 1.488, 8.251], [6.72, 1.777, 4.915], [5.183, 8.149, 4.205], [10.758, 0.095, 7.571], [4.492, 7.837, 0.045], [8.483, 9.445, 5.784], [0.96, 0.076, 3.684], [8.313, 9.51, 2.548], [5.124, 5.786, 5.89], [7.132, 6.693, 2.799], [2.971, 9.823, 5.632], [5.647, 10.375, 2.586], [8.04, 6.756, 6.48], [3.487, 6.076, 9.357], [9.366, 4.842, 8.398], [8.152, 0.733, 7.739], [5.038, 10.113, 9.738], [3.873, 1.401, 10.77], [8.939, 2.003, 0.927], [7.097, 8.402, 0.227], [7.596, 2.568, 9.558], [2.879, 0.078, 8.29]], "Ta": [[3.346, 6.198, 0.244], [10.433, 1.054, 0.128], [7.281, 2.857, 0.48], [0.337, 7.741, 10.188], [7.743, 5.54, 7.805], [0.363, 5.056, 7.565], [8.244, 5.28, 2.916], [8.41, 2.508, 4.465], [3.841, 5.987, 7.464]], "Y": [[5.741, 8.168, 1.987], [7.025, 10.552, 4.366], [0.652, 7.345, 2.626], [0.84, 10.219, 5.89], [3.587, 6.305, 4.015]], "Zr": [[4.414, 3.0, 9.389], [4.916, 0.96, 1.59], [2.984, 2.573, 4.177], [6.718, 0.395, 9.247], [9.168, 9.856, 7.836], [5.913, 8.212, 9.58], [2.749, 10.239, 3.29], [8.851, 9.288, 0.603], [1.211, 1.502, 8.294], [3.932, 0.647, 6.574], [3.052, 10.5, 10.246], [4.584, 8.601, 5.98], [9.009, 2.554, 8.041], [9.601, 7.72, 5.424], [5.613, 3.842, 5.689]]}}, "structure_relaxed_by_dft": {"cubic_cell_side_angstrom": 11.01, "positions_angstrom": {"Mg": [[0.263, 1.822, 3.117], [9.559, 10.217, 3.005], [2.262, 2.512, 0.614], [0.155, 4.757, 4.158], [4.676, 3.927, 2.034]], "O": [[1.84, 8.817, 9.717], [1.989, 1.289, 6.302], [10.615, 8.706, 6.722], [7.319, 9.458, 8.684], [4.202, 2.429, 5.988], [9.338, 2.666, 5.893], [5.466, 10.178, 6.648], [2.119, 5.167, 7.416], [9.759, 6.436, 3.484], [10.748, 9.029, 3.99], [9.555, 0.965, 3.757], [9.618, 3.759, 3.33], [9.951, 8.772, 9.351], [10.327, 10.484, 1.231], [4.673, 4.047, 7.702], [3.072, 4.294, 0.707], [4.244, 0.41, 4.6], [10.306, 2.11, 9.461], [10.297, 7.807, 0.68], [7.228, 3.685, 7.042], [7.319, 4.209, 4.234], [1.495, 5.783, 3.265], [6.512, 1.031, 0.118], [0.308, 6.201, 9.088], [2.581, 8.258, 3.154], [2.284, 2.917, 9.342], [7.929, 4.675, 1.217], [8.816, 10.983, 10.193], [1.701, 6.896, 0.504], [3.535, 2.167, 2.351], [1.209, 3.116, 4.212], [5.528, 3.747, 10.967], [3.361, 6.733, 5.94], [10.818, 5.862, 5.858], [4.53, 7.634, 8.028], [4.291, 4.113, 4.092], [0.158, 3.243, 7.446], [6.748, 6.376, 8.919], [4.543, 6.057, 1.928], [0.506, 2.11, 1.252], [1.078, 0.475, 10.245], [3.207, 10.484, 1.309], [6.249, 2.536, 2.105], [5.149, 1.535, 8.376], [6.815, 1.744, 4.881], [5.066, 8.56, 4.296], [10.675, 0.28, 7.422], [4.506, 7.762, 0.038], [8.384, 9.551, 5.652], [1.671, 0.384, 3.719], [7.995, 9.411, 2.232], [5.712, 5.713, 6.339], [7.055, 6.699, 3.126], [2.793, 9.685, 5.902], [5.413, 10.356, 2.543], [8.172, 6.82, 6.273], [3.759, 5.577, 9.526], [9.231, 4.877, 8.03], [8.066, 0.798, 7.661], [5.023, 10.118, 9.79], [3.786, 1.436, 10.789], [8.909, 2.062, 0.985], [7.159, 8.116, 0.114], [7.63, 2.681, 9.561], [2.763, 0.165, 8.393]], "Ta": [[3.412, 6.128, 0.327], [10.368, 1.079, 0.115], [7.301, 2.943, 0.452], [0.371, 7.76, 10.082], [7.462, 5.581, 7.433], [0.216, 5.097, 7.502], [8.247, 5.33, 2.957], [8.52, 2.466, 4.327], [3.926, 5.777, 7.578]], "Y": [[5.99, 8.174, 1.987], [6.451, 10.532, 4.66], [0.61, 7.522, 2.492], [0.78, 10.46, 5.656], [3.435, 6.23, 3.845]], "Zr": [[4.264, 3.117, 9.508], [4.962, 0.976, 1.428], [2.933, 2.235, 4.364], [6.689, 0.444, 9.183], [9.138, 9.961, 7.686], [5.884, 8.219, 9.546], [3.271, 10.1, 3.306], [8.809, 9.264, 0.293], [1.135, 1.548, 8.351], [3.953, 0.598, 6.819], [2.983, 10.439, 10.278], [4.333, 8.521, 6.147], [8.985, 2.65, 7.952], [9.609, 7.846, 5.28], [5.693, 3.659, 5.632]]}}, "run_times": ["melt and quench on the learned potential PET-MAD-S 1.6 (with VASP's single points, to correct its pressure), 6 runs (99 to 100 atoms): 5,459 to 7,669 s each on 4 vCPUs (AMD EPYC).", "r²SCAN+rVV10 relaxation in VASP, 6 runs (99 to 100 atoms): 318 to 908 s each on 16 vCPUs (AMD EPYC, Intel Xeon).", "r²SCAN response to a field in VASP, 4 runs (99 to 100 atoms): 1,763 to 2,539 s each on 16 vCPUs (AMD EPYC).", "r²SCAN+rVV10 force constants in VASP, 4 runs (99 to 100 atoms): 457 to 819 s each on 16 vCPUs (AMD EPYC, Intel Xeon).", "r²SCAN+rVV10 elastic constants in VASP, 6 runs (99 to 100 atoms): 689 to 1,576 s each on 16 vCPUs (AMD EPYC).", "HSE06 levels in VASP, 4 runs (99 to 100 atoms): 202 to 326 s each on 16 vCPUs (AMD EPYC).", "r²SCAN optical spectrum in VASP, 4 runs (99 to 100 atoms): 569 to 991 s each on 16 vCPUs (AMD EPYC, Intel Xeon)."]}